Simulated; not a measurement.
{"property": "capture of carriers at a defect's level", "host": "wurtzite GaN", "formula": "GaN", "space_group": "P6_3mc", "defect": "P on a site of N next to an interstitial N", "symbol": "P_N–N_i", "level": "(0/-1)", "series": ["Capture at the levels of P_N–N_i in wurtzite GaN", "Capture at the (0/-1) level of P_N in wurtzite GaN, alone and with a neighbouring defect", "Capture at the (0/-1) level of N_i in wurtzite GaN, alone and with a neighbouring defect"], "method": "Every value is calculated by DFT, and not measured, in our plane-wave PAW DFT code. Each is under its method's name: the screened hybrid HSE06; DD-r²SCAN, which is r²SCAN with a share of 1/ε∞ = 0.184 of unscreened exact exchange; the middle-range hybrid HISS; or plain r²SCAN, whose gap is too narrow. The cell has 156 sites, on r²SCAN's lattice, with one mean-value k-point and smooth cutoffs centred on 480 eV (HSE06 and HISS) and 510 eV (DD-r²SCAN and r²SCAN). Each charge's start came from a search of many sites, shapes and spins in r²SCAN and HSE06, on an earlier build, or from further HSE06 relaxations that bettered it. HSE06 relaxed those starts. To find two states that a downhill path joins, one charge's structure is then given the other charge and relaxed. Each method relaxed both states at those spins, and followed each along the line through the minima, with closed shells kept unpolarised. Lower electronic states were searched for at both minima's structures, and not at the other points. The points take a looser SCF tolerance than the default, which moved a test's energy by under 0.2 meV. Where the carrier leaves its orbital on the defect, the difference of the two curves is extended as a straight line. Levels have Kumagai and Oba's correction (Phys. Rev. B 89, 195205), and count from that method's own band edges. The ions beyond the cell are added, as a second vibration that a point charge displaces, to the relaxation energies, Huang–Rhys factors, light, barriers and cross-sections. Cross-sections follow Alkauskas, Yan and Van de Walle (Phys. Rev. B 90, 075202), on each method's anharmonic curves. All take HSE06's electron–phonon coupling with the bands within 26 meV of the edge, uncorrected for the cell's charge, and a point charge's Sommerfeld factor at HSE06's harmonic mean mass. That analysis is by our own code. There is no spin–orbit coupling, dispersion term, vibrational entropy or narrowing of the gap by vibrations.", "lab_check": {"result": "This kind missed most of the marks that were set before it was compared with measurements. Only its levels passed. The figures are HSE06's, mostly for Si, Ge and GaN, and no gate oxide or silicon nitride was checked.", "levels": "Passed in HSE06 and DD-r²SCAN, and missed in the other two. 55 of 57 were found, and missed by 0.13 eV on average (10% of the gap), and by up to 0.67. DD-r²SCAN's missed by 0.13, HISS's by 0.18 and r²SCAN's by 0.28. Differences within a host missed by 0.14 eV, which is 90% of their mean size, though those over 0.2 eV had the right sign in 93% of pairs. The only three in oxides (Ga₂O₃ and ZnO) were all about 0.4 eV too shallow (34 to 71% of their depth). HSE06's gaps of GaN and AlN are 8% too narrow, and the other hybrids' 5 to 16% too wide. Oxides' gaps may be further off.", "relaxation_energies": "Missed. 20 were too large by 0.17 eV on average (53% of the measured mean), as an offset and not a factor, and the other hybrids' were larger still. In GaN about 0.07 eV of that comes from how the measured ones are defined. Changes within a host were good to 28%, and those over 0.1 eV had the right sign in 96% of pairs. Ten phonon energies were 37% too low, largely as they leave out the ions beyond the cell.", "light": "Missed. All 16 energies were too low, by 0.45 eV on average (17%; DD-r²SCAN's missed by 12% and HISS's by 11%) and by up to 1.3 in ZnO, though changes over 0.2 eV within a host all had the right sign. Ten widths in GaN were within 11% on average, but their order was unreliable.", "cross_sections": "Missed badly. 30 of 44 got a value. The 16 that release under three times their relaxation energy were off by a median factor of 10, and by up to 10⁵. The other 14 were off by a median factor of about 6,000, and by up to 10¹⁰ or more, nearly all too low, as were all 7 at attractive centres.", "barriers": "Missed. The cross-sections' own had a value for only 11, which missed by 0.02 eV on average, or as much as their size. Of the 16 classical barriers on the curves, 8 were under 0.1 eV, and the rest were 0.12 to 2.3 eV. So a high barrier or a small cross-section here doesn't show that the real capture is slow."}, "known_error": "A random sample, of 69 levels of 25 defects, was repeated in HSE06 in a cell about twice as large, at one k-point. In gaps over 2 eV the levels moved by 0.3% of the gap on average, the relaxation energies by 1.5% of their mean and the barriers by 5% of theirs. In narrower gaps those were 1.3%, 7% and 27%, the last mostly in a few cases. Cross-sections typically moved under twofold, but at worst by over 10⁵ (in Ge). By the later, fuller set of those repeats, about one in nine distances between the minima, and one in seven Huang–Rhys factors, moved by 10% or more. Searching 26 crossings in all coordinates changed their barriers by about 20% of their mean, and lowered 5 by over 0.1 eV. In a small cell, VASP's HSE06 repeated 172 sums of the two relaxation energies to 0.3% of their mean in the wider gaps, and to 0.5% in the narrower. In one more it ended in another electronic state, and was 55% higher. A barrier that rests on an extended curve is rough. Searching 61 defects again, with three times the random moves, found a lower state at 7 of their 183 stable charges (4%).", "definitions": "Q is the mass-weighted distance along the straight line from the higher charge's minimum (x = 0) to the lower's (x = 1). A charge's relaxation energy is its energy at the other's structure above its own minimum. Its phonon energy is from the cell's curvature along Q about that minimum, and its Huang–Rhys factor counts the phonons in its relaxation. A barrier on the curves is the least classical energy at which the two states meet, with the carrier at its band's edge. Tunnelling or a crossing off the line can make a real activation energy far lower, and a repulsive centre's field adds to it. Marcus's is (released − λ)²/4λ, for the mean relaxation energy λ, where the two are within twofold. A capture is inverted if it releases more than the final charge's relaxation energy. Light's energies are vertical ones, between the level and that band's edge. They're given where they lie in the gap and both charges keep the carrier on the defect, and don't show that it glows. A width is at half height, for a Gaussian. It takes one vibration along the line for all those in the cell, and so is narrower than they would give wherever soft and stiff ones both take part. A cross-section is for direct capture by many phonons alone, into one final structure, and is the coefficient over √(3kT/m), with the density-of-states mass. It leaves out capture through excited or hydrogen-like states, other vibrations, Auger capture and light, so a real one can be far larger. The carrier is taken to be in its band, though many oxides trap holes by themselves. A host's atom between the sites, with an empty site beside it, has sometimes just swung aside by about 1 Å, with its bonds whole. A small v is a vacancy.", "band_gap_eV": {"HSE06": 3.21, "DD-r²SCAN": 3.69, "HISS": 4.06, "r²SCAN": 2.36}, "level_above_valence_band_eV": {"HSE06": 2.49, "DD-r²SCAN": 2.75, "HISS": 2.89, "r²SCAN": 1.95}, "distance_between_the_minima_u½Å": {"HSE06": 1.27, "DD-r²SCAN": 1.26, "HISS": 1.28, "r²SCAN": 1.23}, "longest_move_of_an_atom_Å": {"HSE06": 0.06, "DD-r²SCAN": 0.07, "HISS": 0.07, "r²SCAN": 0.06}, "part_of_each_relaxation_energy_from_ions_beyond_the_cell_eV": 0.14, "states": [{"charge": 0, "net_spin_μB": 1, "structure_in_HSE06": "One P lies on a 4-fold site of N, with 4 Ga at 2.21 to 2.31 Å. One N lies 0.75 Å from a 4-fold site of N, with 1 N at 1.34 Å and 3 Ga at 1.93 to 2.10 Å. Those two atoms are 4.39 Å apart. Of the host's other atoms, these have drawn apart: N–Ga from 1.95 to 2.66 Å and N–Ga from 1.95 to 2.65 Å.", "relaxation_energy_eV": {"HSE06": 0.71, "DD-r²SCAN": 0.73, "HISS": 0.77, "r²SCAN": 0.66}, "phonon_energy_meV": {"HSE06": 55, "DD-r²SCAN": 56, "HISS": 57, "r²SCAN": 54}, "Huang_Rhys_factor": {"HSE06": 12.0, "DD-r²SCAN": 12.0, "HISS": 13.0, "r²SCAN": 11.0}}, {"charge": -1, "net_spin_μB": 0, "structure_in_HSE06": "One P lies on a 4-fold site of N, with 4 Ga at 2.21 to 2.34 Å. One N lies 0.79 Å from a 4-fold site of N, with 1 N at 1.43 Å and 3 Ga at 1.87 to 2.05 Å. Those two atoms are 4.37 Å apart. Of the host's other atoms, these have drawn apart: N–Ga from 1.95 to 2.64 Å and N–Ga from 1.95 to 2.64 Å.", "relaxation_energy_eV": {"HSE06": 0.73, "DD-r²SCAN": 0.74, "HISS": 0.79, "r²SCAN": 0.67}, "phonon_energy_meV": {"HSE06": 56, "DD-r²SCAN": 57, "HISS": 58, "r²SCAN": 55}, "Huang_Rhys_factor": {"HSE06": 12.0, "DD-r²SCAN": 12.0, "HISS": 13.0, "r²SCAN": 11.0}}], "electron_capture": {"reaction": "P_N–N_i(0) + e⁻ → P_N–N_i(-1)", "centre": "neutral", "energy_released_eV": {"HSE06": 0.73, "DD-r²SCAN": 0.94, "HISS": 1.17, "r²SCAN": 0.42}, "barrier_on_the_curves_eV": {"HSE06": 0.0, "DD-r²SCAN": 0.01, "HISS": 0.05, "r²SCAN": 0.02}, "Marcus's_barrier_eV": {"HSE06": 0.0, "DD-r²SCAN": 0.01, "HISS": 0.05, "r²SCAN": 0.02}, "emitted_light_eV": {"DD-r²SCAN": 0.2, "HISS": 0.38}, "absorbed_light_that_frees_the_carrier_eV": {"HSE06": 1.44, "DD-r²SCAN": 1.67, "HISS": 1.95, "r²SCAN": 1.07}, "doubts_on_the_cross_section": "The coupling along the line is very weak, as it is where symmetry forbids it, so other vibrations, or a band just past the edge, may carry the capture.", "direct_multiphonon_cross_section_at_300_K_cm²": {"HSE06": 1.2e-17, "DD-r²SCAN": 9.6e-18, "HISS": 4.9e-18, "r²SCAN": 4.4e-18}, "its_range_among_the_hybrids_in_decades": 0.4, "in_HSE06": {"coupling_eV_per_u½Å": 0.0026, "coupling_taken_at": "P_N–N_i(-1)", "Sommerfeld_factor_at_300_K": 1.0, "coefficient_at_300_K_cm³_per_s": 3.1e-10, "cross_section_cm²": {"150 K": 1.8e-17, "450 K": 8.7e-18}, "its_activation_energy_near_300_K_eV": -0.02}}, "hole_capture": {"reaction": "P_N–N_i(-1) + h⁺ → P_N–N_i(0)", "centre": "attractive", "energy_released_eV": {"HSE06": 2.49, "DD-r²SCAN": 2.75, "HISS": 2.89, "r²SCAN": 1.95}, "barrier_rests_on_an_extended_curve_in": "HSE06, DD-r²SCAN and r²SCAN", "Marcus's_barrier_eV": {"HSE06": 1.08, "DD-r²SCAN": 1.38, "HISS": 1.42, "r²SCAN": 0.62}, "emitted_light_eV": {"HSE06": 1.77, "DD-r²SCAN": 2.02, "HISS": 2.11, "r²SCAN": 1.29}, "its_width_at_0_K_eV": {"HSE06": 0.49, "DD-r²SCAN": 0.5, "HISS": 0.52, "r²SCAN": 0.47}, "absorbed_light_that_frees_the_carrier_eV": {"HSE06": 3.21, "DD-r²SCAN": 3.49, "HISS": 3.67}, "doubts_on_the_cross_section": "In HSE06 the capture releases over three times its relaxation energy, where one vibration gives far too little, and other routes usually take over. An attractive centre often captures much faster through its hydrogen-like states.", "direct_multiphonon_cross_section_at_300_K_cm²": {"HSE06": 2.6e-23, "DD-r²SCAN": "under 1e-24", "HISS": "under 1e-24", "r²SCAN": 4.1e-20}, "in_HSE06": {"coupling_eV_per_u½Å": 0.01, "coupling_taken_at": "P_N–N_i(0)", "Sommerfeld_factor_at_300_K": 12.0, "coefficient_at_300_K_cm³_per_s": 2.6e-16, "cross_section_cm²": {"150 K": 1.2e-23, "450 K": 1.4e-22}, "its_activation_energy_near_300_K_eV": 0.08}}, "agreement_between_methods": {"the_level_lies": {"in the gap's upper half": "HSE06, DD-r²SCAN, HISS and r²SCAN"}, "the_lower_barrier_on_the_curves_is": {"the electron's": "HSE06, DD-r²SCAN, HISS and r²SCAN"}, "the_electron's_capture_is": {"inverted": "HSE06, DD-r²SCAN and HISS", "not inverted": "r²SCAN"}, "the_hole's_capture_is": {"inverted": "HSE06, DD-r²SCAN, HISS and r²SCAN"}, "range_of_λ_among_the_hybrids_as_percent_of_its_mean": 8}, "atoms_in_HSE06": {"orbital_that_takes_the_carrier": "By Löwdin's projections at x = 0.5 and one k-point, which can make like atoms differ, it has 56% on N2 (mostly p) and 17% on N1 (mostly p), and 2% on the half of the atoms that is furthest from the defect.", "bonds_and_near_distances_that_change_most_Å_from_0_to_-1": ["N2–N1 1.338 → 1.431", "Ga8–N2 1.904 → 1.816", "N2–Ga7 1.893 → 1.825", "Ga2–N1 1.935 → 1.868", "Ga1–N1 1.933 → 1.868", "Ga3–N1 2.101 → 2.048"], "columns": "atom | place at x = 0, in Å from the defect's middle | move to x = 1, in Å | moments at x = 0 and 1, in μB | Bader charges likewise", "nearest_atoms": ["N1 | 0.19 -0.10 -2.19 | 0.04 -0.03 0.01 | 0.20 0.00 | -1.04 -1.19", "P1 | -0.19 0.10 2.19 | 0.00 0.00 -0.02 | 0.00 0.00 | -1.13 -1.13", "N2 | -0.64 0.37 -3.12 | -0.02 0.02 -0.04 | 0.53 0.00 | -0.81 -1.16", "Ga1 | 1.71 1.09 -2.11 | -0.04 -0.03 -0.01 | 0.04 0.00 | 1.69 1.69", "Ga2 | -0.09 -2.02 -2.12 | 0.00 0.05 -0.01 | 0.04 0.00 | 1.69 1.69", "Ga3 | -0.16 0.09 -0.12 | 0.01 -0.01 -0.05 | 0.00 0.00 | 1.62 1.62", "Ga4 | -1.94 1.12 3.07 | 0.01 0.00 -0.01 | 0.00 0.00 | 1.50 1.50", "Ga5 | 1.57 1.12 3.06 | -0.01 0.00 -0.01 | 0.00 0.00 | 1.51 1.50", "Ga6 | -0.19 -1.93 3.07 | 0.00 0.00 0.00 | 0.00 0.00 | 1.51 1.50", "Ga7 | -2.09 1.20 -2.23 | 0.04 -0.02 -0.04 | 0.02 0.00 | 1.69 1.69", "Ga8 | -0.24 0.14 -4.97 | -0.02 0.01 0.05 | 0.03 0.00 | 1.70 1.69"]}, "curves_in_HSE06": {"columns": "x | Q in u½Å | the cell's energy in eV above its own minimum, of P_N–N_i(0) | of P_N–N_i(-1). Brackets mark a point that the curve leaves out, as one charge's electrons are changing their state there or before it, and a dash one that wasn't obtained.", "points": ["-2.07 | -2.62 | 2.610 | (4.725)", "-1.53 | -1.94 | 1.408 | (3.487)", "-1.01 | -1.28 | 0.605 | 2.313", "-0.49 | -0.63 | 0.142 | 1.290", "0.00 | 0.00 | 0.000 | 0.583", "0.25 | 0.32 | 0.036 | 0.330", "0.50 | 0.63 | 0.143 | 0.147", "0.75 | 0.95 | 0.321 | 0.037", "1.00 | 1.27 | 0.569 | 0.000", "1.49 | 1.89 | 1.252 | 0.143", "2.00 | 2.53 | 2.245 | 0.605", "2.51 | 3.18 | (3.180) | 1.406", "3.04 | 3.85 | – | 2.608"]}, "host_crystal": {"primitive_cell_Å": ["3.1839 0.0000 0.0000", "-1.5920 2.7574 0.0000", "0.0000 0.0000 5.1846"], "supercell_matrix": [[3, -1, 1], [-2, -3, 2], [1, -2, -2]], "nearest_image_Å": 12.6, "means_over_directions_in_r²SCAN": {"optical_permittivity": 5.43, "static_permittivity": 9.95, "mean_longitudinal_optical_phonon_meV": 91}, "masses_of_one_band_and_valley_in_HSE06": {"electron": {"density_of_states": 0.2, "harmonic_mean": 0.2}, "hole": {"density_of_states": 1.4, "harmonic_mean": 0.51}}}, "notes_on_the_results": {"notes_with_values_in_HSE06_unless_they_name_another_method": ["At the charge 0 the two parts aren't bonded to each other, but lie on opposite sides of one Ga.", "At the charge -1 the two parts aren't bonded to each other, but lie on opposite sides of one Ga."]}, "run_times": ["HSE06 relaxation and search for lower electronic states in our DFT code, 3 runs (157 atoms): 18 to 30 s each on one H100.", "HSE06 in our DFT code: both charges' relaxations, the points of both curves, and the searches for lower electronic states (157 atoms): 162 s on one H100.", "HSE06 relaxation of the perfect supercell, and band edges in the primitive cell, in our DFT code (156 atoms): 19 s on one H200.", "HSE06 electron–phonon couplings with the band edges in our DFT code (157 atoms): 120 s on one H100.", "DD-r²SCAN in our DFT code: both charges' relaxations, the points of both curves, and the searches for lower electronic states (157 atoms): 225 s on one H100.", "DD-r²SCAN relaxation of the perfect supercell, and band edges in the primitive cell, in our DFT code (156 atoms): 17 s on one H200.", "HISS in our DFT code: both charges' relaxations, the points of both curves, and the searches for lower electronic states (157 atoms): 225 s on one H100.", "HISS relaxation of the perfect supercell, and band edges in the primitive cell, in our DFT code (156 atoms): 28 s on one H200.", "r²SCAN in our DFT code: both charges' relaxations, the points of both curves, and the searches for lower electronic states (157 atoms): 840 s on 32 vCPUs (AMD EPYC 9755).", "r²SCAN relaxation of the perfect supercell, and band edges in the primitive cell, in our DFT code (156 atoms): 12 s on one H200."]}